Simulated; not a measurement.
{"series": "Responses to fields and strains: AlN with 4 X on cation sites and 2 V on cation sites, in a cell of 48 formula units, stress-free", "what_changes": "the element X", "about": "These values are gathered from the members' own records, and the series may have further members that aren't given here. A pair of members is compared in the methods that have both. The methods disagree on it if two put it in opposite orders, each by more than any stated margin, and it's otherwise too close to tell if one is within that margin. Signs are counted likewise. A percentage is null where the mean size is within the margin. Agreement between methods doesn't show that they're right.", "quantities": [{"quantity": "the wurtzite phase's static permittivity along c", "methods_and_checks": ["DFT, for one domain at 0 K, from structures that the learned potential PET-MAD proposed. Each functional has its own relaxations. Against measurements, the static permittivity of stress-free cells in r²SCAN+rVV10 had errors of −35 to +15% (9 values) in AlN and its alloys."], "members": [{"member": "Mg", "r²SCAN+rVV10": 10.09, "r²SCAN": 10.12, "PBEsol": 10.89, "LDA": 10.6, "HSE06": 10.04}, {"member": "Ca", "r²SCAN+rVV10": 10.58, "r²SCAN": 10.61, "PBEsol": 11.4, "LDA": 11.12, "HSE06": 10.51}, {"member": "Zn", "r²SCAN+rVV10": 10.24, "r²SCAN": 10.27, "PBEsol": 11.03, "LDA": 10.73, "HSE06": 10.19}], "agreement": {"margin": 0.05, "all methods": {"on_each_member's_sign": {"agree": 3, "disagree": 0}, "on_each_pair's_order": {"agree": 3, "disagree": 0}}, "r²SCAN against r²SCAN+rVV10": {"on_each_member's_sign": {"agree": 3, "disagree": 0}, "on_each_pair's_order": {"agree": 3, "disagree": 0}, "mean_difference": 0.03, "mean_absolute_difference_as_percent_of_the_mean_size": 0.3, "mean_absolute_difference_in_changes_between_members_as_percent_of_their_mean_size": 0.0}, "PBEsol against r²SCAN+rVV10": {"on_each_member's_sign": {"agree": 3, "disagree": 0}, "on_each_pair's_order": {"agree": 3, "disagree": 0}, "mean_difference": 0.803, "mean_absolute_difference_as_percent_of_the_mean_size": 7.8, "mean_absolute_difference_in_changes_between_members_as_percent_of_their_mean_size": 6.1}, "LDA against r²SCAN+rVV10": {"on_each_member's_sign": {"agree": 3, "disagree": 0}, "on_each_pair's_order": {"agree": 3, "disagree": 0}, "mean_difference": 0.513, "mean_absolute_difference_as_percent_of_the_mean_size": 5.0, "mean_absolute_difference_in_changes_between_members_as_percent_of_their_mean_size": 10.2}, "HSE06 against r²SCAN+rVV10": {"on_each_member's_sign": {"agree": 3, "disagree": 0}, "on_each_pair's_order": {"agree": 3, "disagree": 0}, "mean_difference": -0.0567, "mean_absolute_difference_as_percent_of_the_mean_size": 0.5, "mean_absolute_difference_in_changes_between_members_as_percent_of_their_mean_size": 4.1}}}, {"quantity": "the wurtzite phase's e33, in C/m²", "methods_and_checks": ["DFT, for one domain at 0 K, from structures that the learned potential PET-MAD proposed. Each functional has its own relaxations. Against measurements, the constants e of stress-free cells in r²SCAN+rVV10 had errors of −13 to +24% (14 values) in AlN and its alloys."], "members": [{"member": "Mg", "r²SCAN+rVV10": 1.56, "r²SCAN": 1.51, "PBEsol": 1.64, "LDA": 1.71, "HSE06": 1.55}, {"member": "Ca", "r²SCAN+rVV10": 1.58, "r²SCAN": 1.53, "PBEsol": 1.67, "LDA": 1.76, "HSE06": 1.57}, {"member": "Zn", "r²SCAN+rVV10": 1.41, "r²SCAN": 1.36, "PBEsol": 1.5, "LDA": 1.57, "HSE06": 1.4}], "agreement": {"margin": 0.015, "all methods": {"on_each_member's_sign": {"agree": 3, "disagree": 0}, "on_each_pair's_order": {"agree": 3, "disagree": 0}}, "r²SCAN against r²SCAN+rVV10": {"on_each_member's_sign": {"agree": 3, "disagree": 0}, "on_each_pair's_order": {"agree": 3, "disagree": 0}, "mean_difference": -0.05, "mean_absolute_difference_as_percent_of_the_mean_size": 3.3, "mean_absolute_difference_in_changes_between_members_as_percent_of_their_mean_size": 0.0}, "PBEsol against r²SCAN+rVV10": {"on_each_member's_sign": {"agree": 3, "disagree": 0}, "on_each_pair's_order": {"agree": 3, "disagree": 0}, "mean_difference": 0.0867, "mean_absolute_difference_as_percent_of_the_mean_size": 5.7, "mean_absolute_difference_in_changes_between_members_as_percent_of_their_mean_size": 5.9}, "LDA against r²SCAN+rVV10": {"on_each_member's_sign": {"agree": 3, "disagree": 0}, "on_each_pair's_order": {"agree": 3, "disagree": 0}, "mean_difference": 0.163, "mean_absolute_difference_as_percent_of_the_mean_size": 10.8, "mean_absolute_difference_in_changes_between_members_as_percent_of_their_mean_size": 17.6}, "HSE06 against r²SCAN+rVV10": {"on_each_member's_sign": {"agree": 3, "disagree": 0}, "on_each_pair's_order": {"agree": 3, "disagree": 0}, "mean_difference": -0.01, "mean_absolute_difference_as_percent_of_the_mean_size": 0.7, "mean_absolute_difference_in_changes_between_members_as_percent_of_their_mean_size": 0.0}}}, {"quantity": "the wurtzite phase's d33 with its plane clamped, in pm/V", "methods_and_checks": ["DFT, for one domain at 0 K, from structures that the learned potential PET-MAD proposed. Each functional has its own relaxations. Against measurements, the constants d of stress-free cells in r²SCAN+rVV10 had errors of −22 to +28% (9 values) in AlN and its alloys."], "members": [{"member": "Mg", "r²SCAN+rVV10": 4.61, "r²SCAN": 4.46, "PBEsol": 5.3, "LDA": 5.3, "HSE06": 4.6}, {"member": "Ca", "r²SCAN+rVV10": 5.14, "r²SCAN": 4.97, "PBEsol": 5.95, "LDA": 5.99, "HSE06": 5.14}, {"member": "Zn", "r²SCAN+rVV10": 3.93, "r²SCAN": 3.8, "PBEsol": 4.52, "LDA": 4.51, "HSE06": 3.93}], "agreement": {"margin": 0.05, "all methods": {"on_each_member's_sign": {"agree": 3, "disagree": 0}, "on_each_pair's_order": {"agree": 3, "disagree": 0}}, "r²SCAN against r²SCAN+rVV10": {"on_each_member's_sign": {"agree": 3, "disagree": 0}, "on_each_pair's_order": {"agree": 3, "disagree": 0}, "mean_difference": -0.15, "mean_absolute_difference_as_percent_of_the_mean_size": 3.3, "mean_absolute_difference_in_changes_between_members_as_percent_of_their_mean_size": 3.3}, "PBEsol against r²SCAN+rVV10": {"on_each_member's_sign": {"agree": 3, "disagree": 0}, "on_each_pair's_order": {"agree": 3, "disagree": 0}, "mean_difference": 0.697, "mean_absolute_difference_as_percent_of_the_mean_size": 15.3, "mean_absolute_difference_in_changes_between_members_as_percent_of_their_mean_size": 18.2}, "LDA against r²SCAN+rVV10": {"on_each_member's_sign": {"agree": 3, "disagree": 0}, "on_each_pair's_order": {"agree": 3, "disagree": 0}, "mean_difference": 0.707, "mean_absolute_difference_as_percent_of_the_mean_size": 15.5, "mean_absolute_difference_in_changes_between_members_as_percent_of_their_mean_size": 22.3}, "HSE06 against r²SCAN+rVV10": {"on_each_member's_sign": {"agree": 3, "disagree": 0}, "on_each_pair's_order": {"agree": 3, "disagree": 0}, "mean_difference": -0.00333, "mean_absolute_difference_as_percent_of_the_mean_size": 0.1, "mean_absolute_difference_in_changes_between_members_as_percent_of_their_mean_size": 0.8}}}, {"quantity": "the wurtzite phase's thickness coupling kt², in %", "methods_and_checks": ["DFT, for one domain at 0 K, from structures that the learned potential PET-MAD proposed. Each functional has its own relaxations. Against measurements, the coupling of stress-free cells in r²SCAN+rVV10 had errors of −4 to +94% (7 values) in AlN and its alloys."], "members": [{"member": "Mg", "r²SCAN+rVV10": 7.4, "r²SCAN": 7.0, "PBEsol": 8.3, "LDA": 8.8, "HSE06": 7.4}, {"member": "Ca", "r²SCAN+rVV10": 8.0, "r²SCAN": 7.5, "PBEsol": 9.0, "LDA": 9.6, "HSE06": 8.0}, {"member": "Zn", "r²SCAN+rVV10": 5.8, "r²SCAN": 5.4, "PBEsol": 6.5, "LDA": 6.9, "HSE06": 5.8}], "agreement": {"margin": 0.15, "all methods": {"on_each_member's_sign": {"agree": 3, "disagree": 0}, "on_each_pair's_order": {"agree": 3, "disagree": 0}}, "r²SCAN against r²SCAN+rVV10": {"on_each_member's_sign": {"agree": 3, "disagree": 0}, "on_each_pair's_order": {"agree": 3, "disagree": 0}, "mean_difference": -0.433, "mean_absolute_difference_as_percent_of_the_mean_size": 6.1, "mean_absolute_difference_in_changes_between_members_as_percent_of_their_mean_size": 4.5}, "PBEsol against r²SCAN+rVV10": {"on_each_member's_sign": {"agree": 3, "disagree": 0}, "on_each_pair's_order": {"agree": 3, "disagree": 0}, "mean_difference": 0.867, "mean_absolute_difference_as_percent_of_the_mean_size": 12.3, "mean_absolute_difference_in_changes_between_members_as_percent_of_their_mean_size": 13.6}, "LDA against r²SCAN+rVV10": {"on_each_member's_sign": {"agree": 3, "disagree": 0}, "on_each_pair's_order": {"agree": 3, "disagree": 0}, "mean_difference": 1.37, "mean_absolute_difference_as_percent_of_the_mean_size": 19.3, "mean_absolute_difference_in_changes_between_members_as_percent_of_their_mean_size": 22.7}, "HSE06 against r²SCAN+rVV10": {"on_each_member's_sign": {"agree": 3, "disagree": 0}, "on_each_pair's_order": {"agree": 3, "disagree": 0}, "mean_difference": 0.0, "mean_absolute_difference_as_percent_of_the_mean_size": 0.0, "mean_absolute_difference_in_changes_between_members_as_percent_of_their_mean_size": 0.0}}}, {"quantity": "the wurtzite phase's C33, in GPa", "methods_and_checks": ["DFT, for one domain at 0 K, from structures that the learned potential PET-MAD proposed. Each functional has its own relaxations. Against measurements, the stiffness of stress-free cells in r²SCAN+rVV10 had errors of −16 to +14% (19 values) in AlN and its alloys."], "members": [{"member": "Mg", "r²SCAN+rVV10": 338.0, "r²SCAN": 338.0, "PBEsol": 310.0, "LDA": 323.0, "HSE06": 337.0}, {"member": "Ca", "r²SCAN+rVV10": 308.0, "r²SCAN": 308.0, "PBEsol": 282.0, "LDA": 293.0, "HSE06": 306.0}, {"member": "Zn", "r²SCAN+rVV10": 360.0, "r²SCAN": 359.0, "PBEsol": 331.0, "LDA": 348.0, "HSE06": 356.0}], "agreement": {"margin": 1.5, "all methods": {"on_each_member's_sign": {"agree": 3, "disagree": 0}, "on_each_pair's_order": {"agree": 3, "disagree": 0}}, "r²SCAN against r²SCAN+rVV10": {"on_each_member's_sign": {"agree": 3, "disagree": 0}, "on_each_pair's_order": {"agree": 3, "disagree": 0}, "mean_difference": -0.333, "mean_absolute_difference_as_percent_of_the_mean_size": 0.1, "mean_absolute_difference_in_changes_between_members_as_percent_of_their_mean_size": 1.9}, "PBEsol against r²SCAN+rVV10": {"on_each_member's_sign": {"agree": 3, "disagree": 0}, "on_each_pair's_order": {"agree": 3, "disagree": 0}, "mean_difference": -27.7, "mean_absolute_difference_as_percent_of_the_mean_size": 8.3, "mean_absolute_difference_in_changes_between_members_as_percent_of_their_mean_size": 5.8}, "LDA against r²SCAN+rVV10": {"on_each_member's_sign": {"agree": 3, "disagree": 0}, "on_each_pair's_order": {"agree": 3, "disagree": 0}, "mean_difference": -14.0, "mean_absolute_difference_as_percent_of_the_mean_size": 4.2, "mean_absolute_difference_in_changes_between_members_as_percent_of_their_mean_size": 5.8}, "HSE06 against r²SCAN+rVV10": {"on_each_member's_sign": {"agree": 3, "disagree": 0}, "on_each_pair's_order": {"agree": 3, "disagree": 0}, "mean_difference": -2.33, "mean_absolute_difference_as_percent_of_the_mean_size": 0.7, "mean_absolute_difference_in_changes_between_members_as_percent_of_their_mean_size": 5.8}}}]}